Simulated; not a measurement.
{"formula": "TlPmSiS4", "space_group": "P2_1/m", "property": "electric field gradients and quadrupole couplings", "method": {"name": "r²SCAN+rVV10", "program": "our DFT code", "known_error": "In our tests on 74 crystals, 83 quadrupole couplings of various elements lay typically 10% from the measured ones, and within 25% four times in five, though small ones can be far off."}, "notes": ["The gradients are for atoms at rest. Vzz is the tensor's principal value of largest size. A coupling is the size of eQVzz/h, for the isotope's tabulated quadrupole moment Q (Stone, IAEA, INDC(NDS)-0833, 2021). A site's number counts its element's sites in the structure's order.", "Spin–orbit coupling is left out, which can move the gradients at and beside Tl. In our tests it moved some heavy elements' by next to nothing, and Bi's in Bi₂Se₃ by over half.", "We haven't compared a gradient at Tl with measurement, so the known error doesn't cover it.", "Any hyperfine field from the 4f moments of Pm is left out.", "The remaining notes are on the crystal's structure and ground state.", "Pm is calculated as trivalent, with its 4f electrons held in the core, so their moment and levels are left out. Its PAW file is pslibrary's, regenerated with an added f projector that was set by agreement with VASP.", "The gap in r²SCAN+rVV10 is usually too narrow, but the 4f levels that are left out, above all Pr's and Tb's, can really lie inside a wide gap, and make the real one narrower still.", "The ground state's values with spin–orbit coupling are our DFT code's without it, plus the changes that VASP finds in r²SCAN, since our DFT code can't add it with our PAW files that hold 4f electrons in the core."], "caution": "Some of these results are doubtful; see the notes after them.", "values": {"sites": {"Tl": {"Vzz_1e21_V_per_m2": 6.29, "asymmetry": 0.41}, "Pm": {"Vzz_1e21_V_per_m2": null}, "Si": {"Vzz_1e21_V_per_m2": -1.15, "asymmetry": 0.16}, "S1": {"Vzz_1e21_V_per_m2": 8.74, "asymmetry": 0.1, "Vzz_axis": "towards a neighbouring Si", "isotope": "33S", "quadrupole_coupling_size_MHz": 14.7, "highest_NQR_line_MHz": 7.35}, "S2": {"Vzz_1e21_V_per_m2": 9.8, "asymmetry": 0.06, "Vzz_axis": "towards a neighbouring Si", "isotope": "33S", "quadrupole_coupling_size_MHz": 16.5, "highest_NQR_line_MHz": 8.23}, "S3": {"Vzz_1e21_V_per_m2": 7.26, "asymmetry": 0.09, "Vzz_axis": "towards a neighbouring Si", "isotope": "33S", "quadrupole_coupling_size_MHz": 12.2, "highest_NQR_line_MHz": 6.1}}}, "structure": {"cell": {"a": 6.453, "b": 6.515, "c": 8.61, "beta": 108.02}, "sites": [["Tl", "2e", 0.2337, 0.25, 0.4327], ["Pm", "2e", 0.2668, 0.25, 0.9467], ["Si", "2e", 0.7126, 0.25, 0.8154], ["S", "2e", 0.9026, 0.25, 0.0665], ["S", "2e", 0.9053, 0.25, 0.659], ["S", "4f", 0.5038, 0.0037, 0.2229]], "relaxed_in": "r²SCAN+rVV10", "starting_structure": "a calculated one from the Alexandria database"}, "ground_state": {"method": "r²SCAN+rVV10", "program": "our DFT code", "energy_above_hull_meV_per_atom": 0, "magnetic_order_without_4f_moments": "none"}, "notes_on_the_results": {"notes": ["In 10²¹ V/m², Vzz comes out as +10.9 (asymmetry 0.80) at Pm. That isn't given as a value, since the 4f electrons are frozen as a round shell, which leaves out their own gradient.", "By Löwdin's projections, S1's p orbital along the axis of Vzz holds 1.38 electrons, and the two across it 1.67 each on average; S2's p orbital along the axis of Vzz holds 1.36 electrons, and the two across it 1.66 each on average; S3's p orbital along the axis of Vzz holds 1.39 electrons, and the two across it 1.63 each on average. These counts move charge from anions to cations, so they compare only between sites with like neighbours, and to about 0.03 electron. In our tests such counts followed large changes of a gradient, but not always those of about 10%.", "Where the asymmetry is near 1, Vzz's sign and axis say little."]}, "run_times": {"this_property": ["Our DFT code, r²SCAN+rVV10 single point with electric field gradients (14 atoms, 120 k-points): 14 s on 16 vCPUs (Intel Xeon).", "Our DFT code, r²SCAN+rVV10 single point (14 atoms, 120 k-points): 16 s on 16 vCPUs (Intel Xeon).", "Together these used 8.0 vCPU-minutes."]}}